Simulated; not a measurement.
{"material": "amorphous SiO₂/largely crystalline HfO₂ with an oxide layer of 75% Ta and 25% Ba", "family": "dipole layers between amorphous silica and largely crystalline hafnia", "design": {"dopant": "Ta", "codopant": "Ba", "share": 25}, "added_cations_1e14_per_cm2": {"Ba": 1.81, "Ta": 5.44}, "method": "Learned potentials made this structure. NEP89 quenched the two films, and PET-MAD relaxed them, and then, with every mass set to 25 u, melted the middle of the stack at 5000 K, held it at 3200 K for 4.5 ps, cooled it to 1400 K in 9 ps and then to 100 K, and relaxed it. r²SCAN at 500 eV (PAW, Γ point, dipole correction) then relaxed it for up to 12 steps, towards 0.12 eV/Å. Atoms tagged 0 stayed where the potentials put them, and those tagged 2 moved as one body. The undoped stacks' and crystalline oxides' values were calculated beforehand in the DFT code, with the same PAW files. A threshold shift is the vacuum step of a blank, which is the same stack with a layer of HfO₂, less this stack's.", "check_against_measurements": "This method missed its check: for six elements, differences between mean shifts were 0.32 V off, where 0.25 was allowed and predicting no change gives 0.44. That supports a large change's direction, and not its size. The other quantities are unchecked. No measured shift was compared for Ba.", "limits": "There is no silicon channel, gate metal or fixed charge, and the layer was put at the interface by hand. The potentials have no explicit long-range electrostatics. PET-MAD's energies favour large dipoles more than r²SCAN's do, so it probably exaggerates differences between layers. The slab's free faces can set its gap. The melt's height is fixed by an assumed volume for each oxide, which the added thickness mostly repeats.", "note": "This is one small glass. Its step scatters from glass to glass by 0.6 to 1.2 V, depending on the layer, so only the mean of many is a prediction. A state's shares are as the DFT code divides it among the atoms, and another division would give other shares.", "zero_of_the_shifts": "The blank only adds HfO₂ to HfO₂, which should shift nothing, yet its vacuum step lies 0.26 ± 0.05 V from that of the stack with no layer, for an unknown cause. So the zero of these shifts is unsure by about that much, and those from the blank were mostly more negative than the measured ones.", "threshold_shift_of_all_cells_V": {"mean": -0.51, "standard_error": 0.082, "cells": 127, "mean_from_the_stack_with_no_layer": -0.246}, "r2SCAN": {"vacuum_step_hafnia_less_silica_eV": -1.006, "slab_gap_eV": 3.87, "highest_filled_state_shares": {"O": 0.94, "Si": 0.0, "Hf": 0.05, "Ta": 0.0, "Ba": 0.0}, "lowest_empty_state_shares": {"O": 0.36, "Si": 0.0, "Hf": 0.07, "Ta": 0.56, "Ba": 0.01}, "threshold_shift_V": -0.487, "largest_force_left_eV_per_angstrom": 0.072, "dopants": {"Ba": {"effective_coordination_number": 5.44, "oxygen_bond_angstrom": 2.756, "share_of_its_oxygens_on_Si": 0.09, "share_of_its_oxygens_on_Hf": 0.82}, "Ta": {"effective_coordination_number": 4.78, "oxygen_bond_angstrom": 1.936, "share_of_its_oxygens_on_Si": 0.15, "share_of_its_oxygens_on_Hf": 0.67}}, "Si_O_Si_bridges": 46, "oxygens_on_one_Si": 5, "O_O_bonds": 0}, "HSE06_on_that_structure": {"vacuum_step_hafnia_less_silica_eV": -1.107, "slab_gap_eV": 4.948}, "structure_from_the_learned_potentials": {"cell_angstrom": [10.5, 10.5, 30.0], "elements": "O Si Si O O Si Si O O Si O O Si O O O O O Si O O O O O O O O O Si O O Si O O O Si Si O O O Si O O O Si O O Si O O Si Si Si O Si O O O O Si O O Si Si Si O Si Si O O O O Hf Hf O Hf Hf O O O Hf Hf O O O O O O O O O O Hf O O O Hf Hf Hf O O O O O O Hf O Hf O O O O O O O O O Hf Hf Hf O O O Hf O O O Hf O O Hf Hf Hf O O Hf O O Hf O O Hf O Hf O Ta O Ta O Ta O O Ba Ta O O O O O Ta O Ta O O O Ba O O O", "tags": "1000101111101001001100001010101011101111000010000101110001101010001001101211121122121222121222211212211122211212112222212111111212112122221111221111111111111111111111111", "positions_angstrom": [[10.334, 0.2, 10.031], [2.773, 7.508, 6.243], [5.548, 6.995, 7.047], [3.584, 1.217, 7.988], [2.66, 2.011, 10.47], [3.217, 6.475, 8.753], [10.26, 4.962, 10.765], [1.95, 5.234, 14.829], [4.15, 10.374, 10.266], [4.638, 9.892, 11.744], [7.725, 2.656, 9.265], [2.497, 7.604, 7.842], [1.769, 2.794, 11.579], [8.548, 8.969, 6.085], [0.393, 4.509, 6.822], [0.693, 9.698, 12.334], [6.854, 7.806, 7.559], [10.115, 5.268, 9.185], [3.849, 1.34, 9.601], [4.45, 8.286, 11.858], [9.142, 8.653, 8.655], [6.147, 5.694, 6.286], [2.276, 0.732, 5.856], [8.913, 0.657, 7.622], [0.986, 3.927, 10.789], [10.33, 0.14, 5.478], [0.637, 1.749, 12.105], [8.212, 4.478, 7.529], [10.348, 0.424, 11.647], [4.796, 1.503, 5.706], [8.951, 4.338, 11.509], [2.027, 4.667, 6.775], [3.04, 6.636, 10.342], [8.843, 0.345, 12.234], [5.152, 2.213, 9.972], [0.05, 9.358, 9.076], [6.22, 3.317, 9.504], [3.617, 0.045, 12.87], [6.147, 10.346, 12.124], [1.954, 7.81, 12.5], [6.69, 4.342, 6.986], [7.545, 0.778, 5.362], [4.416, 7.71, 6.091], [2.776, 3.269, 6.366], [7.411, 0.696, 11.559], [5.593, 3.934, 8.128], [2.401, 5.958, 5.808], [9.656, 5.201, 7.637], [9.346, 6.672, 7.026], [7.234, 2.258, 11.884], [8.824, 0.057, 6.09], [3.067, 4.72, 13.786], [0.393, 7.881, 11.722], [0.682, 8.324, 10.154], [1.202, 10.078, 6.183], [2.55, 5.073, 8.264], [4.798, 6.534, 8.407], [0.258, 6.25, 11.558], [2.578, 3.466, 12.832], [6.364, 1.635, 6.119], [6.464, 4.413, 10.656], [6.475, 1.238, 7.701], [7.432, 3.884, 11.882], [3.366, 1.736, 6.472], [7.773, 1.135, 8.684], [0.888, 9.844, 7.774], [3.317, 7.127, 11.844], [8.456, 7.984, 7.351], [6.737, 3.186, 5.874], [3.716, 5.917, 12.828], [7.516, 0.234, 9.989], [1.851, 8.677, 5.59], [4.731, 3.1, 20.491], [4.636, 2.149, 24.212], [9.855, 9.443, 20.904], [6.455, 0.481, 19.046], [1.198, 8.648, 20.533], [2.885, 1.0, 24.636], [5.05, 4.34, 18.912], [10.369, 7.008, 14.556], [2.883, 10.066, 23.109], [6.388, 10.065, 23.107], [7.989, 1.618, 18.758], [4.636, 3.402, 22.631], [8.11, 4.418, 18.756], [6.388, 8.692, 24.577], [9.886, 8.691, 24.589], [8.147, 8.654, 22.626], [1.503, 9.531, 18.767], [2.883, 6.253, 24.638], [6.414, 1.967, 20.712], [4.636, 0.677, 22.822], [9.883, 4.811, 23.113], [8.135, 5.93, 22.818], [6.387, 1.0, 24.636], [9.986, 5.652, 17.159], [8.04, 8.536, 20.516], [4.635, 7.399, 24.209], [2.707, 5.912, 19.403], [1.127, 8.653, 22.626], [8.138, 3.404, 22.629], [1.246, 4.456, 19.017], [7.676, 9.233, 18.64], [6.284, 9.817, 20.819], [1.135, 0.68, 22.82], [2.882, 4.812, 23.116], [4.634, 5.927, 22.823], [1.133, 2.976, 20.462], [4.709, 1.584, 18.817], [6.387, 3.441, 24.584], [3.032, 4.587, 20.933], [8.138, 0.68, 22.817], [0.845, 8.515, 16.55], [6.329, 7.267, 20.724], [1.134, 3.402, 22.633], [2.881, 8.692, 24.577], [6.385, 6.252, 24.636], [8.138, 2.147, 24.211], [6.385, 4.813, 23.113], [6.083, 5.601, 14.617], [4.636, 8.652, 22.626], [6.513, 4.569, 20.961], [8.656, 6.786, 20.017], [9.958, 5.552, 19.253], [2.604, 6.86, 17.435], [2.987, 2.041, 20.719], [9.901, 1.976, 20.706], [8.137, 7.399, 24.209], [9.88, 4.47, 20.934], [9.881, 3.439, 24.587], [0.978, 6.481, 16.068], [2.91, 0.604, 19.194], [1.132, 7.4, 24.21], [8.129, 5.89, 15.228], [9.882, 6.248, 24.638], [9.886, 10.061, 23.111], [9.885, 0.996, 24.638], [1.133, 5.928, 22.822], [4.567, 8.353, 20.498], [0.842, 6.955, 19.517], [2.881, 9.885, 20.967], [8.213, 2.918, 20.438], [2.885, 3.442, 24.588], [1.134, 2.146, 24.215], [5.664, 7.433, 15.803], [8.249, 4.571, 16.712], [6.063, 10.208, 17.005], [2.156, 9.733, 13.78], [1.326, 1.749, 18.836], [8.593, 7.52, 14.082], [2.984, 8.723, 15.161], [8.172, 8.742, 15.544], [4.656, 2.236, 16.212], [6.794, 8.462, 16.836], [4.613, 6.704, 19.192], [9.048, 3.067, 16.248], [4.381, 4.341, 14.644], [6.446, 4.294, 16.24], [2.916, 0.279, 17.043], [6.309, 5.788, 19.396], [9.389, 8.094, 12.433], [2.603, 8.904, 17.116], [7.056, 6.72, 17.874], [6.92, 7.079, 13.407], [6.887, 4.382, 13.28], [10.112, 0.718, 17.237], [2.841, 7.342, 20.843], [1.36, 0.483, 14.708], [4.106, 9.226, 18.727]]}, "structure_after_r2SCAN": {"cell_angstrom": [10.5, 10.5, 30.0], "elements": "O Si Si O O Si Si O O Si O O Si O O O O O Si O O O O O O O O O Si O O Si O O O Si Si O O O Si O O O Si O O Si O O Si Si Si O Si O O O O Si O O Si Si Si O Si Si O O O O Hf Hf O Hf Hf O O O Hf Hf O O O O O O O O O O Hf O O O Hf Hf Hf O O O O O O Hf O Hf O O O O O O O O O Hf Hf Hf O O O Hf O O O Hf O O Hf Hf Hf O O Hf O O Hf O O Hf O Hf O Ta O Ta O Ta O O Ba Ta O O O O O Ta O Ta O O O Ba O O O", "tags": "1000101111101001001100001010101011101111000010000101110001101010001001101211121122121222121222211212211122211212112222212111111212112122221111221111111111111111111111111", "positions_angstrom": [[10.36, 0.164, 10.062], [2.773, 7.508, 6.243], [5.548, 6.995, 7.047], [3.584, 1.217, 7.988], [2.637, 1.791, 10.43], [3.217, 6.475, 8.753], [10.346, 4.874, 10.728], [2.075, 5.058, 14.584], [4.314, 10.295, 10.166], [4.73, 9.812, 11.663], [7.726, 2.65, 9.249], [2.497, 7.604, 7.842], [1.803, 2.644, 11.519], [8.548, 8.969, 6.085], [0.393, 4.509, 6.822], [0.732, 9.553, 12.316], [6.854, 7.806, 7.559], [10.115, 5.268, 9.185], [3.898, 1.268, 9.58], [4.579, 8.203, 11.781], [9.142, 8.653, 8.655], [6.147, 5.694, 6.286], [2.276, 0.732, 5.856], [8.913, 0.657, 7.622], [0.971, 3.728, 10.699], [10.33, 0.14, 5.478], [0.694, 1.631, 12.157], [8.212, 4.478, 7.529], [10.399, 0.313, 11.685], [4.796, 1.503, 5.706], [9.022, 4.334, 11.508], [2.027, 4.667, 6.775], [3.081, 6.571, 10.332], [8.889, 0.205, 12.257], [5.133, 2.224, 9.985], [0.05, 9.358, 9.076], [6.216, 3.304, 9.498], [3.662, -0.024, 12.727], [6.209, 10.296, 12.126], [2.081, 7.735, 12.418], [6.69, 4.342, 6.986], [7.545, 0.778, 5.362], [4.416, 7.71, 6.091], [2.776, 3.269, 6.366], [7.49, 0.606, 11.545], [5.593, 3.934, 8.128], [2.401, 5.958, 5.808], [9.656, 5.201, 7.637], [9.346, 6.672, 7.026], [7.369, 2.174, 11.816], [8.824, 0.057, 6.09], [3.254, 4.555, 13.627], [0.507, 7.767, 11.621], [0.751, 8.274, 10.068], [1.202, 10.078, 6.183], [2.55, 5.073, 8.264], [4.798, 6.534, 8.407], [0.49, 6.118, 11.492], [2.746, 3.334, 12.652], [6.364, 1.635, 6.119], [6.516, 4.372, 10.66], [6.475, 1.238, 7.701], [7.52, 3.802, 11.833], [3.366, 1.736, 6.472], [7.773, 1.135, 8.684], [0.888, 9.844, 7.774], [3.452, 7.041, 11.808], [8.456, 7.984, 7.351], [6.737, 3.186, 5.874], [3.884, 5.8, 12.727], [7.558, 0.196, 9.965], [1.851, 8.677, 5.59], [5.178, 2.795, 20.188], [5.109, 1.803, 23.899], [10.314, 9.09, 20.575], [6.91, 0.226, 18.81], [1.665, 8.321, 20.222], [3.358, 0.654, 24.323], [5.47, 4.056, 18.634], [10.59, 6.988, 14.351], [3.355, 9.72, 22.796], [6.861, 9.718, 22.794], [8.45, 1.33, 18.477], [5.108, 3.056, 22.317], [8.527, 4.109, 18.445], [6.86, 8.346, 24.264], [10.358, 8.345, 24.275], [8.619, 8.308, 22.313], [2.026, 9.214, 18.47], [3.356, 5.907, 24.324], [6.876, 1.653, 20.436], [5.108, 0.331, 22.508], [10.356, 4.465, 22.8], [8.608, 5.583, 22.504], [6.859, 0.654, 24.322], [10.306, 5.403, 16.861], [8.493, 8.205, 20.219], [5.108, 7.053, 23.896], [3.159, 5.595, 19.068], [1.6, 8.307, 22.313], [8.61, 3.058, 22.316], [1.685, 4.148, 18.679], [8.066, 8.939, 18.36], [6.756, 9.491, 20.544], [1.607, 0.334, 22.507], [3.355, 4.466, 22.802], [5.107, 5.58, 22.51], [1.603, 2.673, 20.145], [5.17, 1.324, 18.548], [6.86, 3.095, 24.27], [3.469, 4.262, 20.608], [8.61, 0.334, 22.504], [1.268, 8.356, 16.277], [6.771, 6.945, 20.439], [1.607, 3.056, 22.32], [3.354, 8.346, 24.264], [6.858, 5.905, 24.323], [8.61, 1.801, 23.898], [6.858, 4.467, 22.799], [6.229, 5.437, 14.58], [5.109, 8.306, 22.313], [6.98, 4.246, 20.65], [9.043, 6.445, 19.671], [10.391, 5.232, 18.938], [2.973, 6.596, 17.119], [3.442, 1.715, 20.443], [10.374, 1.67, 20.379], [8.61, 7.053, 23.895], [10.332, 4.155, 20.62], [10.354, 3.093, 24.274], [1.225, 6.349, 15.812], [3.39, 0.316, 18.901], [1.605, 7.054, 23.897], [8.41, 5.644, 14.957], [10.355, 5.902, 24.325], [10.358, 9.715, 22.798], [10.358, 0.65, 24.325], [1.606, 5.582, 22.509], [5.018, 8.031, 20.196], [1.258, 6.638, 19.219], [3.366, 9.549, 20.653], [8.676, 2.616, 20.148], [3.358, 3.096, 24.275], [1.607, 1.8, 23.902], [5.816, 7.277, 15.71], [8.585, 4.306, 16.415], [6.501, 10.074, 16.755], [2.288, 9.57, 13.676], [1.815, 1.445, 18.524], [8.746, 7.278, 13.858], [3.337, 8.518, 14.85], [8.359, 8.528, 15.276], [5.18, 1.88, 15.888], [7.072, 8.271, 16.645], [5.057, 6.408, 18.882], [9.324, 2.792, 15.906], [4.531, 4.182, 14.541], [6.733, 4.073, 16.085], [3.447, -0.011, 16.755], [6.765, 5.492, 19.1], [9.441, 7.903, 12.182], [3.088, 8.622, 16.83], [7.455, 6.45, 17.562], [7.011, 6.882, 13.298], [6.963, 4.192, 13.249], [10.534, 0.449, 16.962], [3.287, 7.011, 20.512], [1.524, 0.295, 14.668], [4.642, 8.925, 18.412]]}, "run_times": ["melt and quench of 2 cells with the learned potential PET-MAD, 64 runs (169 atoms): 2,035 to 5,130 s each on 4 vCPUs (AMD EPYC, Intel Xeon).", "r²SCAN relaxation, 128 runs (169 atoms): 124 to 1,449 s each on 16 vCPUs (AMD EPYC, Intel Xeon).", "HSE06 single point, 4 runs (169 atoms): 440 to 736 s each on 16 vCPUs (AMD EPYC, Intel Xeon)."]}